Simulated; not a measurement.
{"formula": "CaMnO2", "space_group": "Fd-3m", "property": "Bader charges", "method": {"name": "r²SCAN+U (U = 1.7 eV on Mn), with Bader's analysis of the density", "program": "our DFT code", "known_error": "In our tests on over 100 crystals, our DFT code's and VASP's mean charges of an element differed by 0.01 e in the median, and by about 0.3 e at most, in perchlorates, where our DFT code's match a calculation with all the electrons."}, "notes": ["A Bader charge is not an oxidation state: in a salt it's usually smaller, and in an alloy it also counts how the atoms share the space.", "Our own script averages the atoms' charges, and gives any maximum of the density on a bond between two like atoms of a non-metal or metalloid to those atoms.", "The remaining notes are on the crystal's structure and ground state.", "In our tests on oxides of divalent Mn or Ni, the gap in r²SCAN with a U was mostly too narrow, by up to 1.8 eV.", "r²SCAN+U can choose the wrong magnetic order, or give one to a crystal that really has none."], "structure": {"origin_choice": 2, "cell": {"a": 9.235}, "sites": [["Ca", "16c", 0, 0, 0], ["Mn", "16d", 0.5, 0.5, 0.5], ["O", "32e", 0.2543, 0.2543, 0.2543]], "relaxed_in": "r²SCAN+U (U = 1.7 eV on Mn)", "starting_structure": "a calculated one from the Materials Project"}, "values": {"mean_charges_e": {"Ca": 1.51, "Mn": 1.47, "O": -1.49}, "mean_basin_volumes_Å3": {"Ca": 11.0, "Mn": 10.3, "O": 13.9}}, "ground_state": {"method": "r²SCAN+U", "program": "our DFT code", "energy_above_hull_meV_per_atom": 24, "magnetic_order": "antiferromagnetic"}, "run_times": {"this_property": ["Our DFT code, r²SCAN+U single point with Bader charges (32 atoms, 108 k-points, spin-polarised): 31 s on 16 vCPUs (AMD EPYC)."]}}